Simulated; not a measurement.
{"formula": "CaNiIr2Al4", "space_group": "R-3m", "property": "Bader charges", "method": {"name": "r²SCAN, with Bader's analysis of the density", "program": "our DFT code", "known_error": "In our tests on over 100 crystals, our DFT code's and VASP's mean charges of an element differed by 0.01 e in the median, and by about 0.3 e at most, in perchlorates, where our DFT code's match a calculation with all the electrons."}, "notes": ["Sites are numbered by element in the order of the structure's list, and are given only where an element's atoms differ by 0.05 e or more.", "A Bader charge is not an oxidation state: in a salt it's usually smaller, and in an alloy it also counts how the atoms share the space.", "Our own script averages the atoms' charges, and gives any maximum of the density on a bond between two like atoms of a non-metal or metalloid to those atoms.", "Electrons between the atoms, as in an electride, count as an atom's unless the density has a maximum there.", "The values leave out spin–orbit coupling."], "caution": "The crystal's structure or ground state is in some doubt; see the notes after the results.", "values": {"mean_charges_e": {"Ca": 1.38, "Ni": -0.96, "Ir": -3.73, "Al": 1.76}, "charges_of_unlike_sites_e": {"Al1": 2.1, "Al2": 1.42}, "mean_basin_volumes_Å3": {"Ca": 14.9, "Ni": 14.4, "Ir": 34.7, "Al": 8.6}}, "structure": {"cell": {"a": 4.173, "c": 26.45}, "sites": [["Ca", "3a", 0, 0, 0], ["Ni", "3b", 0, 0, 0.5], ["Ir", "6c", 0, 0, 0.2318], ["Al", "6c", 0, 0, 0.1348], ["Al", "6c", 0, 0, 0.4094]], "relaxed_in": "r²SCAN", "starting_structure": "a calculated one from the Alexandria database"}, "ground_state": {"method": "r²SCAN", "program": "our DFT code", "energy_above_hull_meV_per_atom": 80, "magnetic_order": "ferromagnetic", "kind_of_order_is_decided_in_this_method": false}, "notes_on_the_results": {"notes": ["The remaining notes are on the crystal's structure and ground state.", "The magnetic order is undecided, since a rougher run with opposed spins, which are slight within the atomic spheres, ended near or below parallel spins and wasn't followed up. DFT often gives a metal weak moments that the real one lacks, so this one's may not be real."]}, "run_times": {"this_property": ["Our DFT code, r²SCAN single point with Bader charges (8 atoms, 722 k-points, spin-polarised): 21 s on 16 vCPUs (AMD EPYC)."]}}